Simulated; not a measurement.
{"formula": "Y3CuS2", "space_group": "Immm", "property": "plasma frequency and Fermi velocity", "method": {"name": "r²SCAN", "program": "The DFT code and BoltzTraP2 26.3.1", "known_error": "In our tests on 28 metals, its plasma frequencies missed the measured ones by 13% in the median and were mostly too high, most of all in the magnets Fe and FeSn, at 1.7 and 2.6 times the measured."}, "notes": ["BoltzTraP2 interpolated the bands from 1737 irreducible k-points. The sums over the Fermi surface are at 300 K, without spin–orbit coupling. The plasma frequency is Drude's, unscreened. All electrons are taken to have one mean free path λ, which isn't calculated. Correlations that make electrons heavier are left out.", "These are the figures of the magnetic order that is given, and can change much with that order."], "caution": "The crystal's structure or ground state is in some doubt; see the notes after the results.", "values": {"plasma_frequency_eV": 3.03, "rms_fermi_velocity_1e5_m_per_s": 3.34, "resistivity_times_mean_free_path_1e-16_ohm_m2": 19.4, "lowest_plasma_frequency_eV": 2.37, "highest_plasma_frequency_eV": 3.8, "resistivity_times_mean_free_path_along_best_axis_1e-16_ohm_m2": 13.1, "resistivity_times_mean_free_path_along_worst_axis_1e-16_ohm_m2": 30.3, "spin_polarisation_of_current_percent": 7}, "structure": {"cell": {"a": 3.853, "b": 5.6, "c": 12.161}, "sites": [["Y", "2a", 0, 0, 0], ["Y", "4i", 0, 0, 0.331], ["Cu", "2d", 0.5, 0, 0.5], ["S", "4j", 0.5, 0, 0.1668]], "relaxed_in": "r²SCAN", "starting_structure": "a calculated one from the Alexandria database"}, "ground_state": {"method": "r²SCAN", "program": "dft", "energy_above_hull_meV_per_atom": 62, "magnetic_order": "ferromagnetic", "kind_of_order_is_decided_in_this_method": false}, "notes_on_the_results": {"notes": ["The plasma frequency is 3.80 eV along a, 2.74 along b and 2.37 along c, with a root mean square of 3.03.", "The resistivity times λ is 13.1 × 10⁻¹⁶ Ω m² along a, 22.1 along b and 30.3 along c, with a harmonic mean of 19.4.", "The mean plasma frequency is 2.22 eV for the majority spin and 2.07 eV for the minority spin, which add in squares. In these sums the two spins have 0.28 and 0.40 states per eV and atom, with root-mean-square velocities of 3.81 and 2.98 × 10⁵ m/s. With one relaxation time, the current's spin polarisation is 7%, in favour of the majority spin.", "The remaining notes are on the crystal's structure and ground state.", "The magnetic order is undecided, since no order with opposed spins was tried. DFT often gives a metal weak moments that the real one lacks, so this one's may not be real."]}, "run_times": {"this_property": ["r²SCAN single point with band energies, 8 runs (6 atoms, 648 k-points, spin-polarised): from 11 s (bands at 320 k-points) to 31 s (bands at 869 k-points) on 16 vCPUs (AMD EPYC), summing to 2.7 min.", "BoltzTraP2, band interpolation and Boltzmann transport, 4 runs (6 atoms, 8 bands): from 7 s (249 irreducible k-points) to 23 s (1,737 irreducible k-points) on 4 vCPUs (AMD EPYC), summing to 46 s.", "Together these used 46 vCPU-minutes."]}}